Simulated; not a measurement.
{"material": "amorphous SiO₂/largely crystalline HfO₂ with an oxide layer of 50% Mo and 50% P", "family": "dipole layers between amorphous silica and largely crystalline hafnia", "design": {"dopant": "Mo", "codopant": "P", "share": 50}, "added_cations_1e14_per_cm2": {"Mo": 3.63, "P": 3.63}, "method": "Learned potentials made this structure. NEP89 quenched the two films, and PET-MAD relaxed them, and then, with every mass set to 25 u, melted the middle of the stack at 5000 K, held it at 3200 K for 4.5 ps, cooled it to 1400 K in 9 ps and then to 100 K, and relaxed it. r²SCAN at 500 eV (PAW, Γ point, dipole correction) then relaxed it for up to 12 steps, towards 0.12 eV/Å. Atoms tagged 0 stayed where the potentials put them, and those tagged 2 moved as one body. The undoped stacks' and crystalline oxides' values were calculated beforehand in the DFT code, with the same PAW files. A threshold shift is the vacuum step of a blank, which is the same stack with a layer of HfO₂, less this stack's. In trials with P alone, no chain of bonds joined the silica to the hafnia in 3 of 16 cells. The shift of such a cell is that of two separate faces with the oxide between them, and not of a bonded gate stack.", "check_against_measurements": "This method missed its check: for six elements, differences between mean shifts were 0.32 V off, where 0.25 was allowed and predicting no change gives 0.44. That supports a large change's direction, and not its size. The other quantities are unchecked. No measured shift was compared for Mo. No measured shift was compared for P.", "limits": "There is no silicon channel, gate metal or fixed charge, and the layer was put at the interface by hand. The potentials have no explicit long-range electrostatics. PET-MAD's energies favour large dipoles more than r²SCAN's do, so it probably exaggerates differences between layers. The slab's free faces can set its gap. The melt's height is fixed by an assumed volume for each oxide, which the added thickness mostly repeats.", "note": "This is one small glass. Its step scatters from glass to glass by 0.6 to 1.2 V, depending on the layer, so only the mean of many is a prediction. A state's shares are as the DFT code divides it among the atoms, and another division would give other shares.", "zero_of_the_shifts": "The blank only adds HfO₂ to HfO₂, which should shift nothing, yet its vacuum step lies 0.26 ± 0.05 V from that of the stack with no layer, for an unknown cause. So the zero of these shifts is unsure by about that much, and those from the blank were mostly more negative than the measured ones.", "threshold_shift_of_all_cells_V": {"mean": -0.335, "standard_error": 0.084, "cells": 124, "mean_from_the_stack_with_no_layer": -0.061}, "r2SCAN": {"vacuum_step_hafnia_less_silica_eV": -1.02, "slab_gap_eV": 2.924, "highest_filled_state_shares": {"O": 0.94, "Si": 0.0, "Hf": 0.05, "Mo": 0.0, "P": 0.0}, "lowest_empty_state_shares": {"O": 0.41, "Si": 0.0, "Hf": 0.05, "Mo": 0.54, "P": 0.01}, "threshold_shift_V": -0.598, "largest_force_left_eV_per_angstrom": 0.102, "dopants": {"Mo": {"effective_coordination_number": 3.76, "oxygen_bond_angstrom": 1.766, "share_of_its_oxygens_on_Si": 0.0, "share_of_its_oxygens_on_Hf": 0.56}, "P": {"effective_coordination_number": 3.94, "oxygen_bond_angstrom": 1.539, "share_of_its_oxygens_on_Si": 0.06, "share_of_its_oxygens_on_Hf": 0.62}}, "Si_O_Si_bridges": 47, "oxygens_on_one_Si": 2, "O_O_bonds": 0}, "structure_from_the_learned_potentials": {"cell_angstrom": [10.5, 10.5, 31.0], "elements": "O O O O O O Si Si O Si Si O Si Si O O O Si O O O O O Si O Si O O O O O O Si O O Si Si Si O Si O O O O Si O O O Si O O Si Si Si O Si O O O Si O Si O O O Si O O O Si O O O Hf O Hf O O Hf O O O O O Hf Hf O O O O O O Hf O Hf O O O O Hf O O O O O O Hf Hf Hf Hf O O Hf O O O Hf Hf O O O Hf O O O Hf Hf Hf O Hf O O O Hf Hf O O Hf O O O O O Hf Mo O O O O O Mo O O O O O P O O O O P O O O Mo O P O O O O P Mo", "tags": "010010110101110000001111100001100101110110010101000011100010001111111111211221122212122212112112111122211112121122222122212122222121121112112111111111111111111111111111111111", "positions_angstrom": [[6.141, 8.973, 7.585], [10.239, 3.731, 12.117], [9.391, 1.949, 9.345], [10.166, 5.298, 6.539], [0.892, 7.7, 10.146], [6.963, 2.756, 8.697], [8.335, 3.195, 9.433], [0.152, 9.176, 13.899], [1.742, 6.793, 5.767], [4.371, 8.749, 10.795], [8.683, 5.002, 7.145], [8.848, 0.379, 11.387], [8.66, 3.589, 12.382], [2.597, 10.182, 12.862], [5.403, 3.307, 6.739], [3.148, 7.397, 7.943], [1.824, 9.548, 8.268], [3.17, 6.574, 6.539], [3.683, 3.306, 8.717], [4.172, 9.455, 9.334], [5.67, 9.176, 11.684], [8.432, 2.226, 13.233], [9.214, 6.586, 11.23], [3.393, 3.548, 10.277], [4.437, 7.175, 10.48], [0.199, 6.823, 6.289], [8.494, 9.266, 6.861], [4.538, 7.1, 5.81], [6.724, 8.22, 5.289], [3.616, 2.188, 11.108], [2.178, 3.401, 12.968], [7.877, 6.436, 6.923], [0.592, 8.653, 8.855], [1.854, 4.049, 10.495], [10.077, 9.801, 9.338], [9.038, 0.419, 9.801], [0.223, 7.12, 11.502], [6.481, 8.935, 13.07], [7.638, 0.006, 9.099], [7.808, 6.302, 11.995], [4.846, 2.6, 16.121], [3.407, 5.007, 6.79], [8.854, 4.558, 8.718], [1.136, 5.935, 12.163], [5.357, 8.448, 6.228], [10.09, 4.095, 15.586], [4.016, 9.436, 6.57], [5.023, 5.228, 14.969], [8.147, 7.855, 6.079], [7.968, 3.675, 6.459], [6.979, 1.038, 6.752], [7.304, 10.127, 7.572], [2.795, 1.97, 12.483], [5.254, 5.813, 10.196], [7.321, 10.264, 13.406], [4.506, 4.257, 7.706], [0.11, 7.644, 7.691], [5.345, 5.358, 8.619], [7.372, 7.586, 12.9], [3.329, 9.028, 8.018], [9.567, 7.525, 5.311], [6.842, 2.643, 7.087], [7.931, 3.412, 10.959], [9.852, 0.051, 13.794], [3.139, 9.086, 11.818], [8.606, 0.641, 12.951], [4.41, 4.64, 10.905], [1.812, 9.428, 14.09], [6.714, 6.018, 10.842], [1.221, 4.317, 11.973], [0.042, 8.347, 12.534], [1.622, 0.814, 12.164], [10.259, 3.495, 25.709], [1.507, 9.936, 21.346], [6.688, 5.374, 17.211], [10.257, 10.185, 24.183], [5.008, 9.067, 23.896], [6.883, 2.134, 21.421], [5.142, 6.528, 21.564], [5.007, 6.345, 23.697], [5.008, 3.816, 23.887], [6.756, 3.496, 25.706], [3.405, 10.347, 22.11], [8.507, 9.07, 23.891], [4.891, 1.081, 21.42], [6.757, 4.934, 24.177], [10.26, 6.301, 25.649], [10.255, 1.052, 25.66], [5.024, 5.37, 19.932], [1.506, 9.066, 23.892], [10.01, 7.031, 20.392], [2.041, 3.161, 16.135], [1.507, 7.593, 25.28], [4.442, 3.003, 21.02], [6.432, 3.71, 20.255], [8.508, 3.82, 23.894], [10.136, 10.266, 22.096], [8.42, 4.408, 20.156], [5.346, 8.383, 20.632], [4.804, 1.344, 17.781], [5.015, 1.094, 23.699], [8.507, 6.348, 23.694], [3.254, 8.741, 25.711], [6.652, 10.157, 21.923], [7.786, 9.208, 19.914], [10.424, 8.354, 15.239], [1.712, 7.882, 15.996], [1.507, 2.346, 25.285], [8.51, 6.084, 21.412], [5.007, 7.594, 25.283], [6.946, 0.802, 17.468], [7.219, 6.623, 19.588], [10.26, 4.932, 24.177], [3.258, 6.299, 25.652], [1.512, 6.343, 23.694], [10.256, 8.743, 25.708], [3.257, 10.18, 24.182], [10.086, 8.326, 18.827], [6.757, 6.302, 25.651], [6.758, 8.744, 25.709], [8.508, 1.1, 23.7], [3.354, 4.235, 19.793], [1.509, 3.813, 23.89], [10.172, 5.248, 22.154], [3.259, 3.493, 25.708], [3.258, 4.931, 24.178], [8.507, 7.598, 25.279], [5.009, 2.348, 25.282], [3.26, 1.051, 25.652], [8.758, 1.212, 21.558], [1.504, 1.093, 23.702], [5.533, 8.702, 14.408], [5.029, 0.507, 19.586], [6.758, 10.186, 24.184], [10.124, 3.444, 19.53], [8.757, 1.493, 19.457], [2.987, 5.07, 17.907], [8.508, 2.347, 25.286], [3.129, 2.552, 18.612], [1.425, 4.514, 20.283], [6.762, 1.053, 25.66], [3.306, 5.547, 21.836], [9.314, 9.929, 17.58], [1.345, 6.217, 21.529], [7.083, 6.879, 17.837], [1.127, 7.722, 17.801], [9.162, 1.684, 15.958], [6.04, 8.166, 16.86], [1.699, 6.005, 15.497], [0.346, 4.698, 18.023], [8.62, 1.02, 17.694], [10.074, 2.554, 21.35], [3.712, 8.168, 15.973], [0.501, 9.762, 19.654], [7.207, 7.704, 21.92], [0.68, 1.91, 18.458], [2.081, 1.368, 18.773], [7.63, 3.62, 15.489], [2.716, 0.371, 17.824], [8.033, 4.987, 12.954], [4.946, 10.324, 16.276], [8.984, 3.268, 16.114], [3.628, 0.857, 13.404], [5.566, 3.047, 13.443], [8.814, 3.186, 17.688], [1.63, 4.661, 16.766], [2.197, 1.081, 20.278], [5.043, 8.888, 15.884], [6.636, 5.162, 21.989], [8.74, 7.24, 17.436], [5.807, 2.945, 18.63], [1.995, 8.014, 21.2], [6.778, 8.889, 20.989], [5.738, 3.684, 15.007]]}, "structure_after_r2SCAN": {"cell_angstrom": [10.5, 10.5, 31.0], "elements": "O O O O O O Si Si O Si Si O Si Si O O O Si O O O O O Si O Si O O O O O O Si O O Si Si Si O Si O O O O Si O O O Si O O Si Si Si O Si O O O Si O Si O O O Si O O O Si O O O Hf O Hf O O Hf O O O O O Hf Hf O O O O O O Hf O Hf O O O O Hf O O O O O O Hf Hf Hf Hf O O Hf O O O Hf Hf O O O Hf O O O Hf Hf Hf O Hf O O O Hf Hf O O Hf O O O O O Hf Mo O O O O O Mo O O O O O P O O O O P O O O Mo O P O O O O P Mo", "tags": "010010110101110000001111100001100101110110010101000011100010001111111111211221122212122212112112111122211112121122222122212122222121121112112111111111111111111111111111111111", "positions_angstrom": [[6.141, 8.973, 7.585], [10.228, 3.732, 12.085], [9.391, 1.949, 9.345], [10.166, 5.298, 6.539], [0.902, 7.69, 10.133], [6.963, 2.756, 8.697], [8.335, 3.193, 9.432], [0.126, 9.17, 13.87], [1.742, 6.793, 5.767], [4.368, 8.747, 10.794], [8.683, 5.002, 7.145], [8.832, 0.372, 11.383], [8.651, 3.593, 12.368], [2.571, 10.181, 12.851], [5.403, 3.307, 6.739], [3.148, 7.397, 7.943], [1.824, 9.548, 8.268], [3.17, 6.574, 6.539], [3.683, 3.306, 8.717], [4.172, 9.455, 9.334], [5.676, 9.171, 11.664], [8.422, 2.23, 13.216], [9.21, 6.588, 11.206], [3.392, 3.549, 10.277], [4.424, 7.173, 10.476], [0.199, 6.823, 6.289], [8.494, 9.266, 6.861], [4.538, 7.1, 5.81], [6.724, 8.22, 5.289], [3.603, 2.189, 11.108], [2.153, 3.393, 12.96], [7.877, 6.436, 6.923], [0.592, 8.653, 8.855], [1.855, 4.059, 10.49], [10.077, 9.801, 9.338], [9.037, 0.418, 9.801], [0.216, 7.12, 11.484], [6.476, 8.932, 13.053], [7.638, 0.006, 9.099], [7.81, 6.309, 11.982], [4.711, 2.57, 16.076], [3.407, 5.007, 6.79], [8.854, 4.558, 8.718], [1.121, 5.937, 12.159], [5.357, 8.448, 6.228], [9.96, 4.124, 15.593], [4.016, 9.436, 6.57], [4.974, 5.206, 14.938], [8.147, 7.855, 6.079], [7.968, 3.675, 6.459], [6.979, 1.038, 6.752], [7.304, 10.127, 7.572], [2.767, 1.962, 12.469], [5.249, 5.814, 10.196], [7.3, 10.268, 13.404], [4.506, 4.257, 7.706], [0.11, 7.644, 7.691], [5.345, 5.358, 8.619], [7.388, 7.598, 12.886], [3.329, 9.028, 8.018], [9.567, 7.525, 5.311], [6.842, 2.643, 7.087], [7.916, 3.415, 10.95], [9.836, 0.051, 13.778], [3.142, 9.086, 11.82], [8.587, 0.642, 12.944], [4.41, 4.639, 10.904], [1.78, 9.423, 14.068], [6.707, 6.027, 10.84], [1.21, 4.321, 11.964], [0.033, 8.363, 12.492], [1.606, 0.802, 12.123], [10.116, 3.344, 25.643], [1.385, 9.831, 21.288], [6.63, 5.27, 17.147], [10.114, 10.034, 24.118], [4.864, 8.916, 23.83], [6.757, 1.977, 21.362], [5.016, 6.417, 21.501], [4.864, 6.194, 23.631], [4.865, 3.664, 23.821], [6.612, 3.345, 25.641], [3.283, 10.188, 22.049], [8.364, 8.919, 23.825], [4.753, 0.944, 21.35], [6.614, 4.783, 24.111], [10.116, 6.15, 25.583], [10.112, 0.901, 25.595], [4.931, 5.252, 19.886], [1.363, 8.914, 23.826], [9.886, 6.934, 20.348], [1.846, 3.131, 16.232], [1.363, 7.442, 25.215], [4.334, 2.878, 20.983], [6.319, 3.577, 20.228], [8.365, 3.669, 23.829], [10.005, 10.106, 22.036], [8.288, 4.3, 20.122], [5.236, 8.262, 20.522], [4.722, 1.274, 17.721], [4.872, 0.943, 23.634], [8.364, 6.197, 23.628], [3.111, 8.59, 25.645], [6.481, 10.014, 21.879], [7.71, 9.128, 19.928], [10.377, 8.323, 15.188], [1.65, 7.84, 15.965], [1.364, 2.195, 25.22], [8.382, 5.977, 21.354], [4.863, 7.443, 25.218], [6.88, 0.766, 17.357], [7.137, 6.554, 19.512], [10.116, 4.781, 24.112], [3.115, 6.148, 25.587], [1.368, 6.192, 23.629], [10.112, 8.592, 25.642], [3.114, 10.028, 24.117], [9.985, 8.238, 18.778], [6.613, 6.151, 25.586], [6.614, 8.592, 25.644], [8.365, 0.949, 23.634], [3.24, 4.138, 19.788], [1.366, 3.662, 23.825], [10.031, 5.118, 22.085], [3.115, 3.342, 25.642], [3.115, 4.78, 24.112], [8.363, 7.447, 25.213], [4.866, 2.197, 25.216], [3.117, 0.9, 25.586], [8.614, 1.026, 21.474], [1.36, 0.942, 23.637], [5.499, 8.662, 14.359], [4.939, 0.403, 19.507], [6.614, 10.035, 24.119], [10.013, 3.342, 19.543], [8.653, 1.381, 19.386], [2.803, 5.034, 17.959], [8.364, 2.196, 25.22], [3.055, 2.475, 18.581], [1.291, 4.352, 20.275], [6.618, 0.902, 25.594], [3.175, 5.433, 21.748], [9.218, 9.827, 17.526], [1.195, 6.097, 21.47], [7.024, 6.78, 17.76], [1.047, 7.671, 17.762], [9.146, 1.659, 15.915], [5.984, 8.088, 16.796], [1.611, 5.965, 15.494], [0.16, 4.691, 18.064], [8.557, 0.942, 17.615], [9.912, 2.393, 21.334], [3.659, 8.094, 15.902], [0.382, 9.685, 19.597], [7.043, 7.577, 21.872], [0.596, 1.848, 18.46], [2.004, 1.298, 18.728], [7.537, 3.518, 15.459], [2.606, 0.318, 17.744], [8.032, 4.994, 12.941], [4.876, 10.25, 16.226], [8.897, 3.229, 16.101], [3.586, 0.859, 13.406], [5.502, 3.032, 13.42], [8.714, 3.107, 17.661], [1.445, 4.657, 16.807], [2.137, 0.967, 20.224], [4.988, 8.816, 15.832], [6.501, 5.045, 21.931], [8.687, 7.128, 17.367], [5.728, 2.847, 18.577], [1.836, 7.899, 21.152], [6.646, 8.764, 20.936], [5.649, 3.647, 14.993]]}, "run_times": ["melt and quench of 2 cells with the learned potential PET-MAD, 64 runs (174 atoms): 2,265 to 5,448 s each on 4 vCPUs (AMD EPYC, Intel Xeon).", "r²SCAN relaxation, 127 runs (174 atoms): 117 to 1,138 s each on 16 vCPUs (AMD EPYC, Intel Xeon).", "HSE06 single point, 4 runs (174 atoms): 547 to 857 s each on 16 vCPUs (AMD EPYC)."]}